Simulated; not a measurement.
{"formula": "NbPd12Ga3", "space_group": "P4/mmm", "property": "Bader charges", "method": {"name": "r²SCAN, with Bader's analysis of the density", "program": "our DFT code", "known_error": "In our tests on over 100 crystals, our DFT code's and VASP's mean charges of an element differed by 0.01 e in the median, and by about 0.3 e at most, in perchlorates, where our DFT code's match a calculation with all the electrons."}, "notes": ["Sites are numbered by element in the order of the structure's list, and are given only where an element's atoms differ by 0.05 e or more.", "A Bader charge is not an oxidation state: in a salt it's usually smaller, and in an alloy it also counts how the atoms share the space.", "Our own script averages the atoms' charges, and gives any maximum of the density on a bond between two like atoms of a non-metal or metalloid to those atoms.", "Electrons between the atoms, as in an electride, count as an atom's unless the density has a maximum there."], "structure": {"cell": {"a": 3.909, "c": 15.53}, "sites": [["Nb", "1a", 0, 0, 0], ["Pd", "1c", 0.5, 0.5, 0], ["Pd", "1d", 0.5, 0.5, 0.5], ["Pd", "2h", 0.5, 0.5, 0.2496], ["Pd", "4i", 0, 0.5, 0.1242], ["Pd", "4i", 0, 0.5, 0.3756], ["Ga", "1b", 0, 0, 0.5], ["Ga", "2g", 0, 0, 0.2585]], "relaxed_in": "r²SCAN", "starting_structure": "a calculated one from the Alexandria database"}, "values": {"mean_charges_e": {"Nb": 1.56, "Pd": -0.3, "Ga": 0.67}, "charges_of_unlike_sites_e": {"Pd1": -0.45, "Pd2": -0.23, "Pd3": -0.25, "Pd4": -0.34, "Pd5": -0.26}, "mean_basin_volumes_Å3": {"Nb": 12.4, "Pd": 15.7, "Ga": 12.2}}, "ground_state": {"method": "r²SCAN", "program": "our DFT code", "energy_above_hull_meV_per_atom": 28, "magnetic_order": "none"}, "run_times": {"this_property": ["Our DFT code, r²SCAN single point with Bader charges (16 atoms, 864 k-points): 34 s on 16 vCPUs (Intel Xeon)."]}}